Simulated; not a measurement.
{"formula": "NiInTeO6", "space_group": "P4_2nm", "property": "electric field gradients and quadrupole couplings", "method": {"name": "r²SCAN+U (U = 2.4 eV on Ni)", "program": "our DFT code", "known_error": "In our tests on 74 crystals, none a known magnet or with a U, 83 quadrupole couplings lay typically 10% from the measured ones, but small ones can be far off, and in four salts with nearly degenerate d orbitals Fe's Mössbauer splittings were mostly 1.6 to 3 times too large."}, "notes": ["The gradients are for atoms at rest. Vzz is the tensor's principal value of largest size. A coupling is the size of eQVzz/h, for the isotope's tabulated quadrupole moment Q (Stone, IAEA, INDC(NDS)-0833, 2021). A site's number counts its element's sites in the structure's order.", "Spin–orbit coupling is left out, which can move the gradients at and beside In and Te. In our tests it moved some heavy elements' by next to nothing, and Bi's in Bi₂Se₃ by over half.", "The gradient at Ni is less sure than the known error says. In our repeats of gradients over 0.3 × 10²¹ V/m² that passed our other checks, our DFT code's and VASP's sizes differed by over a quarter at 17 of 48 sites of Ni and 12 of 44 of Ir, against 4% of all others.", "The gradients are those of the magnetic state, whose order, uneven filling of the orbitals or slight distortion can give a site a gradient or an asymmetry that the structure's symmetry forbids. Where it makes a site's atoms differ, the largest is given. An NQR line leaves out the hyperfine field of that order, which would split it.", "The remaining notes are on the crystal's structure and ground state.", "In our tests on oxides, the gap in r²SCAN with a U missed measured ones by 0.5 eV on average, and was about as often too wide as too narrow.", "r²SCAN+U can choose the wrong magnetic order, or give one to a crystal that really has none."], "caution": "Some of these results are doubtful; see the notes after them.", "values": {"sites": {"Ni": {"Vzz_1e21_V_per_m2": -9.33, "asymmetry": 0.07, "isotope": "61Ni", "quadrupole_coupling_size_MHz": 36.5, "highest_NQR_line_MHz": 18.3}, "In": {"Vzz_1e21_V_per_m2": -7.13, "asymmetry": 0.28, "Vzz_axis": "along c", "isotope": "115In", "quadrupole_coupling_size_MHz": 133, "highest_NQR_line_MHz": 22.0}, "Te": {"Vzz_1e21_V_per_m2": 7.27, "asymmetry": 0.54}, "O1": {"Vzz_1e21_V_per_m2": -13.4, "asymmetry": 0.46, "isotope": "17O", "quadrupole_coupling_size_MHz": 8.31, "highest_NQR_line_MHz": 2.4}, "O2": {"Vzz_1e21_V_per_m2": 12.5, "asymmetry": 0.98, "isotope": "17O", "quadrupole_coupling_size_MHz": 7.74, "highest_NQR_line_MHz": 2.05}, "O3": {"Vzz_1e21_V_per_m2": -13.2, "asymmetry": 0.78, "isotope": "17O", "quadrupole_coupling_size_MHz": 8.2, "highest_NQR_line_MHz": 2.25}}}, "structure": {"cell": {"a": 4.724, "c": 9.162}, "sites": [["Ni", "2a", 0, 0, 0], ["In", "2a", 0, 0, 0.3336], ["Te", "2a", 0, 0, 0.6661], ["O", "4c", 0.1776, 0.1776, 0.8349], ["O", "4c", 0.196, 0.196, 0.5166], ["O", "4c", 0.2053, 0.2053, 0.1597]], "relaxed_in": "r²SCAN+U (U = 2.4 eV on Ni)", "starting_structure": "a calculated one from the Alexandria database"}, "ground_state": {"method": "r²SCAN+U", "program": "our DFT code", "energy_above_hull_meV_per_atom": 99, "magnetic_order": "antiferromagnetic"}, "notes_on_the_results": {"notes": ["By Löwdin's projections, In's p orbital along the axis of Vzz holds 0.41 electrons, and the two across it 0.39 each on average. These counts move charge from anions to cations, so they compare only between sites with like neighbours, and to about 0.03 electron. In our tests an imbalance of under 0.2 electron followed the gradient poorly.", "Where the asymmetry is near 1, Vzz's sign and axis say little.", "The remaining notes are on the crystal's structure and ground state.", "The electrons with a U may settle in several states, and this is the lowest that a search found in this cell.", "The ground state's band edges weren't searched for again with spin–orbit coupling, so its gap with that may be too wide."]}, "run_times": {"this_property": ["Our DFT code, r²SCAN+U single point with electric field gradients (36 atoms, 216 k-points, spin-polarised): 2.7 min on 16 vCPUs (AMD EPYC).", "Our DFT code, r²SCAN+U single point (36 atoms, 216 k-points, spin-polarised): 4.2 min on 16 vCPUs (AMD EPYC).", "Together these used 1.8 vCPU-hours."]}}